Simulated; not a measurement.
{"formula": "Ca3Ga4Ge4", "space_group": "Immm", "property": "Bader charges", "method": {"name": "r²SCAN, with Bader's analysis of the density", "program": "our DFT code", "known_error": "In our tests on over 100 crystals, our DFT code's and VASP's mean charges of an element differed by 0.01 e in the median, and by about 0.3 e at most, in perchlorates, where our DFT code's match a calculation with all the electrons."}, "notes": ["Sites are numbered by element in the order of the structure's list, and are given only where an element's atoms differ by 0.05 e or more.", "A Bader charge is not an oxidation state: in a salt it's usually smaller, and in an alloy it also counts how the atoms share the space.", "Our own script averages the atoms' charges, and gives any maximum of the density on a bond between two like atoms of a non-metal or metalloid to those atoms.", "Electrons between the atoms, as in an electride, count as an atom's unless the density has a maximum there."], "values": {"mean_charges_e": {"Ca": 1.38, "Ga": -0.09, "Ge": -0.94}, "charges_of_unlike_sites_e": {"Ge1": -1.14, "Ge2": -0.74}, "mean_basin_volumes_Å3": {"Ca": 14.7, "Ga": 20.1, "Ge": 27.6}}, "structure": {"cell": {"a": 4.682, "b": 6.947, "c": 14.455}, "sites": [["Ca", "2a", 0, 0, 0], ["Ca", "4j", 0.5, 0, 0.3767], ["Ga", "8l", 0, 0.3034, 0.3287], ["Ge", "4h", 0, 0.1867, 0.5], ["Ge", "4i", 0, 0, 0.2138]], "relaxed_in": "r²SCAN", "starting_structure": "a calculated one from the Alexandria database"}, "ground_state": {"method": "r²SCAN", "program": "our DFT code", "energy_above_hull_meV_per_atom": 134, "magnetic_order": "none"}, "run_times": {"this_property": ["Our DFT code, r²SCAN single point with Bader charges (11 atoms, 432 k-points): 13 s on 16 vCPUs (Intel Xeon)."]}}